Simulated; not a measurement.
{"material": "amorphous Si₇₀Ge₁₆B₁₄ oxide", "family": "silicate glasses and oxynitrides", "design": {"base": "Si", "second": "Ge", "second_percent": 16, "third": "B", "third_percent": 14, "fourth": null, "fourth_percent": 0, "nitrogen": 0}, "nominal_atomic_percent": {"B": 4.78, "Ge": 5.46, "O": 65.87, "Si": 23.89}, "method": "One cell of this glass, which learned potentials quenched from the melt and DFT then relaxed. One cell's values scatter about the glass's. Springs kept the hot anions from pairing. So fast a quench leaves more disorder than a real glass has, and the composition may really crystallise or unmix. VASP then calculated the cells in r²SCAN+rVV10 at one k-point, without spin. A cell counts as relaxed if no force is over 0.15 eV/Å. A learned potential proposes how the ions follow a strain or a field, and directions in which it slides are pinned. That can leave one cell's modulus a fifth too high. The moduli are Voigt's averages, an upper bound. Neighbours are counted within 1.32 times the cation's usual distance to its three nearest anions, and their means are over the cations. The mean bond length averages each kind of bond's median. The formation energy is from the elements' crystals and molecules, whose runs had their own cutoff and k-meshes, with no correction. The electrons' responses are plain r²SCAN's. The spectrum is of independent electrons on a finer mesh, with the empty bands raised by HSE06's shift. Tauc's line is fitted where α is 30,000 to 100,000 per cm, and no gap is given where it ends well below the cells' lowest transitions. The index is at 633 nm, from ε∞ in a finite field, with that spectrum's dispersion.", "check_against_measurements": {"summary": "Against measurements on dense films and bulk glasses of oxides and oxynitrides, this method's mean error, and its root-mean-square error in a change, were: density 1% low and 5% (45 cases); Young's modulus 18% low and 21% (29 cases); index 1% high and 3% (34 cases); dielectric constant κ 3% low and 37% (76 cases); Tauc gap 13% low and 23% (31 cases, and 1 with no value). Over amorphous materials of all sorts, they were 1% high and 2% for 50 bond lengths, and 1% high and 13% for 53 coordination numbers. No formation energy or thermal conductivity was compared.", "properties": {"density": {"bar": "met", "least_change_taken_as_resolved": "12%"}, "Young's modulus": {"bar": "missed, with an error in a change of 21% (23% among films), against a bar of 11% and 64% for predicting no change", "least_change_taken_as_resolved": "26%"}, "refractive index": {"bar": "missed, with an error in a change of 4.1% among films, against a bar of 3.5% and 19% for predicting no change", "least_change_taken_as_resolved": "7%"}, "dielectric constant κ": {"bar": "missed, with an error in a change of 37% (45% among films), against a bar of 15% and 90% for predicting no change", "least_change_taken_as_resolved": "57%"}, "Tauc gap": {"bar": "missed, with an error in a change of 23%, against a bar of 9% and 39% for predicting no change", "least_change_taken_as_resolved": "26%"}, "mean bond length": {"bar": "missed, with an error in a change of 2.7% among films, against a bar of 2% and 22% for predicting no change", "least_change_taken_as_resolved": "4%"}, "mean coordination number": {"bar": "missed, with an error in a change of 13% (15% among films), against a bar of 10% and 69% for predicting no change", "least_change_taken_as_resolved": "17%"}}}, "atoms_in_the_cell": {"B": 4, "Ge": 6, "O": 66, "Si": 24}, "density_g_per_cm3": 2.486, "youngs_modulus_gpa": 59.769, "mean_coordination": 3.882, "mean_bond_length_angstrom": 1.617, "formation_energy_ev_per_atom": -2.696, "static_dielectric_constant": 4.016, "refractive_index": 1.493, "tauc_gap_ev": 6.913, "bulk_modulus_gpa": 36.429, "shear_modulus_gpa": 24.365, "electronic_dielectric_constant": 2.204, "hse06_gap_between_levels_at_gamma_ev": 6.589, "failures": [], "structure_from_the_learned_potential": {"cubic_cell_side_angstrom": 11.411, "positions_angstrom": {"B": [[1.535, 7.585, 10.435], [5.987, 3.022, 3.584], [4.0, 1.238, 6.24], [10.381, 6.258, 7.29]], "Ge": [[9.008, 7.201, 2.379], [0.146, 5.287, 9.592], [11.219, 2.202, 9.747], [3.871, 11.156, 3.939], [8.194, 4.056, 5.055], [10.342, 4.422, 2.845]], "O": [[5.163, 7.093, 5.497], [9.486, 0.502, 1.703], [9.843, 4.229, 4.505], [2.044, 8.598, 2.771], [3.757, 9.799, 1.058], [0.532, 8.913, 4.924], [11.094, 9.667, 2.024], [3.69, 4.69, 11.328], [10.522, 10.309, 11.232], [7.333, 3.152, 3.821], [7.731, 2.216, 0.904], [0.61, 8.133, 11.286], [1.458, 6.254, 10.136], [3.275, 7.158, 7.494], [2.416, 3.578, 4.341], [4.366, 9.337, 8.282], [3.683, 2.544, 6.442], [9.899, 7.681, 3.774], [5.577, 2.342, 2.459], [4.595, 7.965, 2.749], [8.061, 1.258, 8.272], [8.257, 9.895, 8.19], [3.231, 5.139, 2.41], [5.098, 3.617, 4.432], [6.212, 9.017, 1.063], [9.509, 7.941, 0.876], [9.961, 1.876, 10.912], [2.68, 0.601, 3.0], [5.458, 2.726, 11.27], [1.835, 2.896, 1.922], [3.618, 5.08, 6.061], [7.45, 5.622, 5.262], [0.631, 3.706, 10.079], [3.017, 9.914, 4.822], [3.09, 7.175, 0.786], [0.031, 5.598, 7.861], [3.767, 0.296, 7.178], [7.334, 6.042, 9.862], [5.941, 11.355, 8.638], [4.549, 0.896, 5.034], [4.869, 7.081, 9.579], [2.478, 8.334, 9.788], [0.596, 4.953, 2.899], [2.959, 1.177, 0.408], [5.251, 4.45, 9.291], [6.246, 6.027, 7.543], [10.605, 7.015, 6.193], [3.511, 11.346, 9.703], [0.624, 0.67, 1.356], [9.264, 5.522, 2.051], [9.558, 9.416, 5.797], [10.152, 3.006, 1.878], [1.145, 1.088, 9.789], [7.315, 7.382, 2.745], [8.426, 3.829, 8.979], [5.248, 10.649, 3.012], [3.376, 2.612, 9.686], [8.405, 3.092, 6.477], [5.486, 6.222, 1.176], [9.953, 5.614, 10.25], [10.43, 2.325, 8.186], [5.846, 0.276, 0.728], [7.275, 10.858, 6.286], [9.114, 6.144, 7.83], [2.588, 7.292, 4.986], [7.407, 8.085, 6.284]], "Si": [[10.49, 8.252, 5.158], [8.15, 9.475, 6.581], [2.711, 1.226, 10.223], [3.9, 5.775, 1.07], [3.722, 3.69, 5.288], [10.794, 11.087, 1.266], [6.605, 6.699, 6.129], [8.688, 5.41, 9.245], [5.964, 7.623, 1.912], [5.893, 5.916, 9.102], [7.367, 11.273, 7.902], [4.439, 3.601, 10.392], [2.032, 8.689, 4.396], [4.397, 10.932, 8.438], [3.312, 8.418, 1.814], [6.162, 1.86, 1.007], [3.723, 7.961, 8.811], [3.673, 6.681, 6.004], [9.31, 1.961, 0.995], [8.836, 2.632, 7.959], [10.797, 8.875, 0.587], [2.046, 1.317, 1.717], [5.289, 10.331, 1.411], [2.019, 4.161, 2.89]]}}, "structure_relaxed_by_dft": {"cubic_cell_side_angstrom": 11.385, "positions_angstrom": {"B": [[1.546, 7.57, 10.427], [5.969, 3.015, 3.584], [3.996, 1.227, 6.23], [10.364, 6.243, 7.278]], "Ge": [[8.976, 7.176, 2.368], [0.157, 5.276, 9.581], [11.195, 2.193, 9.738], [3.878, 11.116, 3.927], [8.171, 4.056, 5.049], [10.323, 4.409, 2.841]], "O": [[5.137, 7.088, 5.469], [9.45, 0.492, 1.71], [9.824, 4.225, 4.504], [2.027, 8.578, 2.745], [3.741, 9.786, 1.045], [0.529, 8.897, 4.906], [11.052, 9.632, 2.033], [3.664, 4.671, 11.273], [10.499, 10.281, 11.206], [7.32, 3.136, 3.821], [7.709, 2.23, 0.912], [0.623, 8.107, 11.287], [1.474, 6.241, 10.114], [3.249, 7.171, 7.463], [2.409, 3.578, 4.34], [4.4, 9.305, 8.275], [3.676, 2.531, 6.442], [9.872, 7.641, 3.766], [5.549, 2.337, 2.46], [4.574, 7.94, 2.723], [8.07, 1.26, 8.27], [8.246, 9.874, 8.173], [3.23, 5.126, 2.394], [5.09, 3.614, 4.441], [6.192, 8.988, 1.032], [9.474, 7.915, 0.863], [9.929, 1.857, 10.891], [2.682, 0.583, 2.991], [5.441, 2.725, 11.24], [1.827, 2.886, 1.927], [3.614, 5.07, 6.07], [7.435, 5.63, 5.231], [0.622, 3.697, 10.102], [3.025, 9.868, 4.802], [3.071, 7.157, 0.758], [0.043, 5.577, 7.848], [3.782, 0.273, 7.161], [7.315, 6.047, 9.85], [5.941, 11.348, 8.641], [4.539, 0.895, 5.015], [4.839, 7.046, 9.564], [2.474, 8.332, 9.768], [0.598, 4.96, 2.883], [2.958, 1.182, 0.406], [5.256, 4.426, 9.252], [6.232, 6.026, 7.518], [10.582, 7.005, 6.183], [3.507, 11.298, 9.69], [0.62, 0.661, 1.358], [9.223, 5.493, 2.048], [9.531, 9.406, 5.768], [10.145, 2.987, 1.881], [1.143, 1.073, 9.764], [7.283, 7.363, 2.738], [8.417, 3.83, 8.994], [5.256, 10.61, 3.0], [3.376, 2.585, 9.632], [8.373, 3.11, 6.485], [5.468, 6.199, 1.145], [9.944, 5.631, 10.248], [10.423, 2.348, 8.168], [5.834, 0.282, 0.719], [7.257, 10.862, 6.281], [9.097, 6.135, 7.823], [2.564, 7.252, 4.948], [7.376, 8.089, 6.26]], "Si": [[10.463, 8.232, 5.143], [8.128, 9.47, 6.558], [2.709, 1.211, 10.195], [3.88, 5.753, 1.041], [3.711, 3.682, 5.292], [10.761, 11.055, 1.271], [6.58, 6.7, 6.102], [8.676, 5.415, 9.248], [5.943, 7.596, 1.886], [5.882, 5.902, 9.077], [7.364, 11.258, 7.902], [4.427, 3.585, 10.344], [2.021, 8.659, 4.37], [4.406, 10.899, 8.43], [3.293, 8.398, 1.789], [6.142, 1.866, 1.007], [3.715, 7.946, 8.792], [3.65, 6.668, 5.982], [9.283, 1.954, 1.002], [8.824, 2.646, 7.959], [10.771, 8.845, 0.588], [2.042, 1.31, 1.716], [5.279, 10.308, 1.392], [2.017, 4.158, 2.885]]}}, "run_times": ["melt and quench on the learned potential PET-MAD-S 1.6 (with VASP's single points, to correct its pressure), 6 runs (97 to 102 atoms): 5,038 to 7,028 s each on 4 vCPUs (AMD EPYC).", "r²SCAN+rVV10 relaxation in VASP, 6 runs (97 to 102 atoms): 677 to 1,105 s each on 16 vCPUs (AMD EPYC).", "r²SCAN response to a field in VASP, 4 runs (100 to 102 atoms): 1,032 to 1,607 s each on 16 vCPUs (AMD EPYC, Intel Xeon).", "r²SCAN+rVV10 force constants in VASP, 4 runs (100 to 102 atoms): 1,064 to 1,229 s each on 16 vCPUs (AMD EPYC, Intel Xeon).", "r²SCAN+rVV10 elastic constants in VASP, 6 runs (97 to 102 atoms): 1,306 to 2,094 s each on 16 vCPUs (AMD EPYC, Intel Xeon).", "HSE06 levels in VASP, 4 runs (100 to 102 atoms): 171 to 198 s each on 16 vCPUs (AMD EPYC, Intel Xeon).", "r²SCAN optical spectrum in VASP, 4 runs (100 to 102 atoms): 486 to 732 s each on 16 vCPUs (AMD EPYC, Intel Xeon).", "r²SCAN response to a field in VASP (again, by damped steps, as the Born charges had missed their sum rule), 2 runs (102 atoms): 1,187 to 1,789 s each on 16 vCPUs (Intel Xeon)."]}